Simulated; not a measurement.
{"material": "amorphous Ge₁₄Sb₉Te₇₇", "family": "selector and phase-change alloys", "design": {"base": "Te", "second": "Ge", "second_percent": 14, "third": "Sb", "third_percent": 9, "fourth": null, "fourth_percent": 0}, "nominal_atomic_percent": {"Ge": 14.0, "Sb": 9.0, "Te": 77.0}, "method": "One cell of this glass, which learned potentials quenched from the melt and DFT then relaxed. One cell's values scatter about the glass's. The melts were cooled under a load, which was chosen to bring six trial glasses near their measured densities. So fast a quench leaves more disorder than a real glass has, and the composition may really crystallise or unmix. VASP then calculated the cells in r²SCAN+rVV10 at one k-point, without spin. A cell counts as relaxed if no force is over 0.15 eV/Å. A learned potential proposes how the ions follow a strain or a field, and directions in which it slides are pinned. That can leave one cell's modulus a fifth too high. The moduli are Voigt's averages, an upper bound. Neighbours are counted within 0.4 Å of the sum of their covalent radii but not across four-membered rings, and their means are over the atoms. The mean bond length averages each kind of bond's median. The formation energy is from the elements' crystals and molecules, whose runs had their own cutoff and k-meshes, with no correction. The electrons' responses are plain r²SCAN's. The spectrum is of independent electrons on a finer mesh, with the empty bands raised by HSE06's shift. Tauc's line is fitted where α is 100,000 to 400,000 per cm. The index is at 1550 nm, from that spectrum alone. The index leaves out the defects' absorption, below the Tauc gap or under 0.25 eV in r²SCAN. A nearly gapless cell's index can be a fifth from the others'.", "check_against_measurements": {"summary": "Against measurements on chalcogenide films and glasses, this method's mean error, and its root-mean-square error in a change, were: density 3% low and 4% (32 cases, and 1 with no value); Young's modulus 14% low and 20% (32 cases); index 7% high and 11% (18 cases); dielectric constant κ 4% high and 24% (8 cases, and 2 with no value); Tauc gap 22% low and 29% (27 cases). Over amorphous materials of all sorts, they were 1% high and 2% for 50 bond lengths, and 1% high and 13% for 53 coordination numbers. Between like materials the Tauc gap did no better than predicting no change. There were too few cases to judge dielectric constant κ. No formation energy or thermal conductivity was compared.", "properties": {"density": {"bar": "met", "least_change_taken_as_resolved": "10%"}, "Young's modulus": {"bar": "missed, with an error in a change of 20%, against a bar of 13% and 44% for predicting no change", "least_change_taken_as_resolved": "22%"}, "refractive index": {"bar": "missed, with an error in a change of 11%, against a bar of 3.5% and 22% for predicting no change", "least_change_taken_as_resolved": "13%"}, "mean bond length": {"bar": "missed, with an error in a change of 2.7% among films, against a bar of 2% and 22% for predicting no change", "least_change_taken_as_resolved": "4%"}, "mean coordination number": {"bar": "missed, with an error in a change of 13% (15% among films), against a bar of 10% and 69% for predicting no change", "least_change_taken_as_resolved": "17%"}}, "failed": {"Tauc gap, between like materials": "an error in a change of 29%, against a bar of 9% and 24% for predicting no change"}}, "atoms_in_the_cell": {"Ge": 14, "Sb": 10, "Te": 78}, "density_g_per_cm3": 5.65, "youngs_modulus_gpa": 20.458, "mean_coordination": 2.569, "mean_bond_length_angstrom": 2.77, "formation_energy_ev_per_atom": 0.056, "bulk_modulus_gpa": 18.006, "shear_modulus_gpa": 7.805, "failures": [], "structure_from_the_learned_potential": {"cubic_cell_side_angstrom": 15.162, "positions_angstrom": {"Ge": [[11.547, 11.759, 8.907], [13.262, 13.502, 9.516], [2.169, 9.356, 7.721], [11.671, 6.129, 2.685], [0.863, 12.865, 0.384], [6.714, 5.354, 7.756], [2.624, 0.318, 2.934], [5.993, 0.382, 4.943], [8.289, 7.674, 2.236], [8.227, 4.429, 10.495], [13.691, 13.176, 12.897], [11.296, 2.347, 1.544], [1.317, 9.611, 4.231], [0.909, 3.764, 9.091]], "Sb": [[9.872, 0.615, 6.561], [6.799, 11.855, 8.399], [9.319, 13.299, 11.692], [7.665, 8.936, 11.028], [1.634, 14.398, 11.174], [2.69, 5.804, 13.155], [5.864, 4.68, 1.086], [4.844, 8.354, 3.208], [12.742, 9.118, 4.975], [0.366, 6.811, 1.744]], "Te": [[13.123, 3.971, 2.618], [9.061, 1.941, 10.563], [9.387, 13.185, 8.361], [15.012, 11.729, 4.757], [4.626, 13.414, 5.424], [0.026, 7.579, 5.187], [11.406, 7.964, 13.982], [9.045, 2.303, 3.023], [12.999, 8.24, 1.803], [9.583, 9.922, 1.795], [12.941, 5.797, 8.295], [0.607, 11.616, 7.472], [6.225, 7.467, 0.604], [2.954, 2.251, 8.598], [11.098, 6.761, 5.136], [5.448, 14.761, 9.89], [3.811, 10.759, 9.469], [12.669, 4.93, 11.405], [14.627, 7.801, 9.169], [12.145, 14.815, 11.543], [3.057, 4.916, 0.722], [2.257, 2.797, 5.68], [5.714, 14.575, 14.39], [9.2, 5.748, 8.477], [10.477, 3.036, 5.313], [11.242, 1.869, 8.828], [6.186, 10.934, 14.676], [3.148, 13.6, 8.743], [1.733, 0.073, 5.412], [6.353, 3.887, 13.575], [6.82, 11.658, 11.391], [14.172, 0.42, 3.551], [0.856, 1.83, 1.835], [13.868, 11.956, 1.554], [4.149, 1.59, 14.879], [6.557, 1.702, 7.15], [6.483, 4.016, 5.568], [7.124, 11.967, 5.229], [3.329, 5.832, 3.935], [9.629, 13.439, 14.597], [12.296, 14.07, 5.778], [8.062, 9.316, 8.227], [9.563, 5.657, 1.238], [12.285, 15.117, 1.551], [8.402, 5.718, 12.739], [0.212, 6.946, 13.968], [3.44, 12.831, 12.695], [4.923, 1.59, 2.854], [12.162, 9.351, 7.904], [14.885, 4.086, 6.803], [3.966, 8.416, 13.174], [14.937, 11.949, 10.858], [3.072, 6.095, 6.716], [3.514, 1.587, 11.463], [13.114, 4.59, 14.13], [10.856, 10.941, 11.348], [14.615, 2.377, 10.774], [5.712, 4.184, 9.855], [12.668, 11.176, 14.261], [7.277, 7.608, 4.613], [6.056, 11.057, 2.231], [5.372, 7.581, 7.368], [8.85, 9.596, 14.187], [1.65, 11.079, 13.801], [8.251, 0.668, 14.669], [10.999, 12.681, 3.532], [4.899, 8.041, 10.586], [14.185, 0.137, 7.919], [10.77, 2.924, 14.254], [9.839, 10.519, 4.828], [1.87, 9.218, 1.712], [2.903, 13.074, 1.959], [1.249, 2.9, 12.829], [8.257, 14.531, 3.981], [1.677, 6.095, 9.995], [0.099, 14.909, 14.108], [3.579, 10.063, 5.425], [11.086, 7.341, 11.341]]}}, "structure_relaxed_by_dft": {"cubic_cell_side_angstrom": 15.301, "positions_angstrom": {"Ge": [[11.687, 11.856, 8.984], [13.446, 13.588, 9.501], [2.104, 9.394, 7.697], [11.769, 6.222, 2.839], [0.821, 12.97, 0.264], [6.748, 5.333, 7.875], [2.657, 0.419, 2.752], [6.021, 0.531, 4.879], [8.355, 7.762, 2.327], [8.331, 4.424, 10.655], [13.766, 13.328, 12.94], [11.339, 2.387, 1.781], [1.318, 9.724, 4.239], [0.924, 3.784, 9.188]], "Sb": [[9.981, 0.737, 6.71], [6.963, 11.945, 8.421], [9.475, 13.326, 11.812], [7.592, 8.878, 10.996], [1.75, 14.472, 11.245], [2.933, 5.91, 13.403], [5.958, 4.695, 1.095], [4.805, 8.341, 3.148], [12.853, 9.33, 5.093], [0.342, 6.844, 1.653]], "Te": [[13.123, 3.985, 2.911], [9.439, 2.026, 10.748], [9.562, 13.275, 8.364], [15.176, 11.852, 4.823], [4.706, 13.601, 5.208], [15.294, 7.818, 5.413], [11.527, 8.052, 14.046], [8.96, 2.417, 3.135], [13.139, 8.254, 1.859], [9.599, 10.017, 1.842], [13.159, 5.846, 8.507], [0.695, 11.753, 7.503], [6.349, 7.499, 0.575], [3.005, 2.318, 8.596], [11.144, 6.982, 5.229], [5.52, 14.832, 9.927], [3.769, 10.79, 9.516], [12.89, 4.886, 11.672], [14.86, 7.88, 9.326], [12.253, 14.933, 11.48], [3.143, 4.888, 0.798], [2.402, 2.892, 5.733], [5.823, 14.629, 14.442], [9.251, 5.78, 8.615], [10.168, 3.26, 5.507], [11.409, 2.2, 8.841], [6.322, 11.005, 14.973], [3.202, 13.684, 8.751], [1.994, 0.179, 5.326], [6.335, 3.9, 13.698], [6.966, 11.593, 11.502], [14.375, 0.512, 3.654], [0.78, 1.913, 1.816], [13.985, 12.095, 1.482], [4.105, 1.413, 14.886], [6.458, 1.62, 7.324], [6.29, 3.922, 5.733], [7.301, 12.204, 5.374], [3.337, 5.863, 3.995], [9.822, 13.637, 14.648], [12.416, 14.312, 5.872], [8.118, 9.339, 8.259], [9.665, 5.731, 1.407], [12.424, 0.034, 1.722], [8.467, 5.695, 12.912], [0.293, 6.899, 14.084], [3.496, 12.875, 12.842], [5.0, 1.57, 2.52], [12.273, 9.491, 7.996], [14.947, 4.213, 6.964], [4.156, 8.521, 13.306], [15.059, 12.064, 10.97], [3.093, 6.21, 6.731], [3.644, 1.499, 11.493], [13.243, 4.544, 14.409], [11.053, 11.005, 11.414], [14.819, 2.414, 10.957], [5.803, 4.172, 10.014], [12.74, 11.34, 14.372], [7.184, 7.656, 4.638], [5.636, 11.087, 2.268], [5.444, 7.611, 7.457], [8.943, 9.48, 14.384], [1.63, 11.124, 13.86], [8.337, 0.683, 14.4], [11.06, 12.95, 3.586], [4.749, 8.058, 10.574], [14.426, 0.031, 7.88], [10.873, 2.962, 14.607], [9.921, 10.753, 4.843], [1.768, 9.289, 1.7], [2.814, 13.242, 1.903], [1.438, 2.931, 12.893], [8.395, 14.887, 4.042], [1.592, 6.085, 10.276], [0.055, 15.032, 14.148], [3.639, 10.081, 5.367], [11.056, 7.168, 11.491]]}}, "run_times": ["melt and quench on a learned NEP in LAMMPS, and an anneal on PET-MAD-S 1.6, 6 runs (97 to 102 atoms): 779 to 1,205 s each on 4 vCPUs (AMD EPYC).", "r²SCAN+rVV10 relaxation in VASP, 6 runs (97 to 102 atoms): 715 to 3,438 s each on 16 vCPUs (AMD EPYC, Intel Xeon).", "r²SCAN response to a field in VASP, with no result: 143 s on 16 vCPUs (AMD EPYC).", "r²SCAN+rVV10 elastic constants in VASP, 6 runs (97 to 102 atoms): 1,129 to 1,974 s each on 16 vCPUs (AMD EPYC).", "HSE06 levels in VASP, 4 runs (97 to 102 atoms): 169 to 335 s each on 16 vCPUs (AMD EPYC, Intel Xeon).", "r²SCAN optical spectrum in VASP, 4 runs (97 to 102 atoms): 433 to 1,160 s each on 16 vCPUs (AMD EPYC, Intel Xeon).", "r²SCAN response to a field in VASP, 3 runs (98 to 102 atoms): 2,734 to 4,497 s each on 16 vCPUs (AMD EPYC, Intel Xeon).", "r²SCAN+rVV10 force constants in VASP, 3 runs (98 to 102 atoms): 459 to 752 s each on 16 vCPUs (AMD EPYC, Intel Xeon)."]}